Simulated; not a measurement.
{"formula": "YbAuSb", "space_group": "P6_3mc", "property": "Seebeck coefficient against doping and temperature", "of": {"carriers": "electrons"}, "method": {"name": "Boltzmann equation at a constant relaxation time, on HSE06's bands with spin–orbit coupling, as our own script fitted them to its levels and r²SCAN's", "program": "The DFT code and BoltzTraP2 26.3.1", "known_error": "In our tests on five undoped semimetals at 300 K, it had the wrong sign in two, and missed the measured coefficients by 8 to 79 μV/K, while it gave another, Fe₂VAl, a false gap of about 1 eV. In later tests with the DFT code on ScAs and WSi₂, whose bands overlap by over 1 eV, it had the right signs, and missed their small coefficients by up to 7 μV/K. Our only test on a doped crystal whose bands overlap by over 0.1 eV in r²SCAN was Cu₃SbSe₄, which is really a semiconductor, and there it missed measured coefficients by up to 370 μV/K."}, "notes": ["BoltzTraP2 interpolated the bands from 399 k-points that symmetry leaves distinct, and misses further points near the edges by about 3 meV.", "Each mass is that of one parabolic band with as many electrons and the same conductivity or Seebeck coefficient. Those are of the electrons alone, and count the undoped crystal's own among them.", "The values without an axis are for grains of all orientations side by side.", "While one sign of carrier conducts, the coefficient depends on how the relaxation time changes with energy, and not on its length. The second set of values has scattering in proportion to the density of states, which in doped crystals missed measurements by more, nearly always falling short, and sometimes had the wrong sign. Among undoped semimetals it had the measured sign in CoSi, NbP, NbAs, TaAs and ScAs, but on r²SCAN's bands not in Fe₂VAl.", "Doping only moves the Fermi level in the static crystal's bands, which is crude at 10²¹ per cm³. Phonon drag and polarons are left out, and whether the crystal can be so doped or so heated isn't calculated.", "The remaining notes are on the crystal's structure and ground state.", "A real form can lie above another if it is made at high pressure or temperature. DFT can also misrank two forms, as r²SCAN puts rutile above anatase, and hcp Co above bcc.", "r²SCAN binds trivalent Yb too weakly, by about 0.6 eV for each Yb atom beyond its usual error, and divalent YbCl₂ by 0.4, in our tests against measurement."], "caution": "Some of these results are doubtful; see the notes after them.", "values": {"seebeck_coefficient_microvolt_per_K": null}, "structure": {"cell": {"a": 4.67, "c": 7.652}, "sites": [["Yb", "2a", 0, 0, 0], ["Au", "2b", "1/3", "2/3", 0.1857], ["Sb", "2b", "1/3", "2/3", 0.7774]], "relaxed_in": "r²SCAN", "starting_structure": "a measured one from the Crystallography Open Database"}, "ground_state": {"method": "r²SCAN", "program": "dft", "energy_above_hull_meV_per_atom": 21, "magnetic_order": "none"}, "notes_on_the_results": {"notes": ["The fit to HSE06's levels misses by more than our check allows. So the figures are only a guide, and aren't counted as this crystal's values.", "The bands are r²SCAN's, corrected by a fit to HSE06's own levels at 62 k-points. Near the edges the fit misses a point that is left out of it by about 51 meV, on average.", "The bands have an overlap of 0.09 eV, against an overlap of 0.34 eV in r²SCAN with spin–orbit coupling. A narrow gap or an overlap can change much with the method, and these results with it. HSE06 places f bands only roughly, so these results would be unreliable if the narrow f bands of Yb lay near a band edge, which this calculation doesn't tell.", "Within 0.3 eV of their bottom, the conduction bands have minima at M (3 valleys) and at a point near k = (0, 0, 0.23) (2 valleys, 0.07 eV higher). Here k is in the reciprocal axes of the conventional cell. Near the valence band's top the fit misses one of HSE06's own levels by 190 meV. Near the conduction band's bottom the fit misses one of HSE06's own levels by 101 meV, so a valley there may be only the fit's, and the electrons' masses and coefficients may be well off. Valleys with a barrier of under 15 meV between them count as one.", "If the real crystal has a gap, even HSE06 may leave it too narrow or closed, since the structure was relaxed without one, which can move the bonds that set it.", "The undoped crystal's own electrons and holes change the coefficient by 10 μV/K or more up to 10²⁰ per cm³ at 300 K, up to 10²⁰ at 600 K and up to 10²⁰ at 900 K, and the second set's often at heavier doping and lower temperature too. Those values hang on the overlap, and on giving electrons and holes the same relaxation time.", "The undoped values hang on the overlap, and the coefficient above all on the assumption that electrons and holes have the same relaxation time. At 600 and 900 K the two sets disagree even in its sign, so the bands alone don't settle it.", "The highest power factor is sought among the dopings of 10¹⁷ to 10²¹ per cm³ that give the coefficient the carriers' own sign, and leave the Fermi level within 0.5 eV of the overlap. At 900 K it is still rising at one of those limits. At 300 K its coefficient is under 100 μV/K in size, so the carriers' own conduction of heat would leave a poor thermoelectric.", "The remaining notes are on the crystal's structure and ground state.", "The crystal lies 21 meV per atom above another structure of this formula, one from OQMD in space group F-43m.", "r²SCAN puts ytterbium's filled 4f states too high, which often closes a gap. In that functional the crystal's electrons nearly fill whole bands, so the real one may well be a semiconductor.", "Spin–orbit coupling takes the ground state's density of states at the Fermi level from 0.15 to 0.25 per eV per atom."]}, "run_times": {"this_property": ["r²SCAN+SOC single point with band energies, 11 runs (6 atoms, 486 k-points): from 17 s (bands at 8 k-points) to 46 s (bands at 117 k-points) on 16 vCPUs (AMD EPYC), summing to 5.2 min.", "Gaussian-process model of a hybrid's correction to the bands, 5 runs: 3 to 9 s each on 4 vCPUs (AMD EPYC), summing to 25 s.", "HSE06+SOC single point with band energies, 4 runs (6 atoms, 48 k-points, light settings): from 4.7 min (bands at 12 k-points) to 9.6 min (bands at 18 k-points) on 16 vCPUs (AMD EPYC), summing to 29 min.", "BoltzTraP2, band interpolation and Boltzmann transport (6 atoms, 14 bands, 399 irreducible k-points): 28 s on 4 vCPUs (AMD EPYC).", "BoltzTraP2, band interpolation and search for valleys (6 atoms, 14 bands, 399 irreducible k-points): 24 s on 4 vCPUs (AMD EPYC).", "Together these used 9.1 vCPU-hours."]}}